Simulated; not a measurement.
{"formula": "Ba3Au4Bi2", "space_group": "C2/m", "property": "electric field gradients and quadrupole couplings", "method": {"name": "r²SCAN+rVV10", "program": "dft", "known_error": "These runs use's own PAW data, which differ from the ground state's."}, "notes": ["Spin–orbit coupling is left out, which can move the gradients at and beside Au and Bi. In our tests it moved some heavy elements' by next to nothing, and Bi's in Bi₂Se₃ by over half."], "structure": {"cell": {"a": 12.393, "b": 4.828, "c": 9.655, "beta": 106.21}, "sites": [["Ba", "2a", 0, 0, 0], ["Ba", "4i", 0.3372, 0, 0.3286], ["Au", "4i", 0.0539, 0, 0.3948], ["Au", "4i", 0.275, 0, 0.9486], ["Bi", "4i", 0.387, 0, 0.7199]], "relaxed_in": "r²SCAN+rVV10", "starting_structure": "a calculated one from the Alexandria database"}, "values": {"sites": {"Ba1": {"Vzz_1e21_V_per_m2": 4.1, "asymmetry": 0.58, "isotope": "137Ba", "quadrupole_coupling_size_MHz": 23.4, "highest_NQR_line_MHz": 12.4}, "Ba2": {"Vzz_1e21_V_per_m2": -3.92, "asymmetry": 0.45, "isotope": "137Ba", "quadrupole_coupling_size_MHz": 22.4, "highest_NQR_line_MHz": 11.6}, "Au1": {"Vzz_1e21_V_per_m2": 38.9, "asymmetry": 0.09, "isotope": "197Au", "quadrupole_coupling_size_MHz": 515, "highest_NQR_line_MHz": 258}, "Au2": {"Vzz_1e21_V_per_m2": 36.6, "asymmetry": 0.02, "isotope": "197Au", "quadrupole_coupling_size_MHz": 484, "highest_NQR_line_MHz": 242}, "Bi": {"Vzz_1e21_V_per_m2": -57.8, "asymmetry": 0.22, "Vzz_axis": "at 90° to its shortest bond (to Au)", "isotope": "209Bi", "quadrupole_coupling_size_MHz": 589, "highest_NQR_line_MHz": 97.8}}}, "ground_state": {"method": "r²SCAN+rVV10", "program": "dft", "energy_above_hull_meV_per_atom": 44, "magnetic_order": "none"}, "notes_on_the_results": {"notes": ["The gradients are for atoms at rest. Vzz is the tensor's principal value of largest size. A coupling is the size of eQVzz/h, for the isotope's tabulated quadrupole moment Q (Stone, IAEA, INDC(NDS)-0833, 2021, and for Bi arXiv:2503.19488). A site's number counts its element's sites in the structure's order.", "By Löwdin's projections in the DFT code, Bi's p orbital along the axis of Vzz holds 1.41 electrons, and the two across it 1.19 each on average. These counts move charge from anions to cations, so they compare only between sites with like neighbours, and to about 0.03 electron. In our tests such counts followed large changes of a gradient, but not always those of about 10%.", "The gradient at Au1 and Au2 is less sure than the known error says. Those of linear gold(I) were 11 to 38% too small, and those of square-planar gold(III) up to 1.9 mm/s off, most of all where the measured one is near zero.", "At Ba1, Ba2, Au1 and Au2, a coarser mesh of k-points may change the gradient by up to a quarter, or by 0.04 × 10²¹ V/m² where it is small."]}, "run_times": {"this_property": ["r²SCAN+rVV10 single point with electric field gradients (9 atoms, 1,512 k-points): 86 s on 16 vCPUs (Intel Xeon).", "r²SCAN+rVV10 single point with electric field gradients on a coarser k-mesh as a check (9 atoms, 768 k-points): 68 s on 4 vCPUs (Intel Xeon).", "r²SCAN+rVV10 single point (9 atoms, 384 k-points): 28 s on 16 vCPUs (AMD EPYC).", "Together these used 35 vCPU-minutes."]}}